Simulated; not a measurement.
{"formula": "CaV4O9", "space_group": "P4/n", "property": "surface energy and band edges", "of": {"face": "(1 1 1)", "termination": "O (out of VO3), with half a plane of O at 0.55 Å, VO at 1.27 Å, half a plane of O at 1.53 Å, VO2 (out of VO3) at 1.99 Å and CaVO at 2.30 Å beneath it as cut"}, "method": {"name": "r²SCAN+U (U = 1 eV on V) on a slab", "program": "dft"}, "notes": ["The cut isn't flat, but goes round some atoms.", "The cut breaks 8.8 Ca–O (2.42 to 2.45 Å) and 4.4 V–O (1.96 Å) bonds per nm², for the two new faces together.", "The slab is bare and stoichiometric. A learned potential (PET-OMat) chose its cut and starting positions, from which r²SCAN+U relaxed it, with its middle held.", "The remaining notes are on the crystal's structure and ground state.", "r²SCAN+U can choose the wrong magnetic order, or give one to a crystal that really has none.", "A U can give moments to a compound with one d electron that really has none, as it does the metal SrVO₃, and VO₂, whose ions really pair."], "caution": "Some of these results are doubtful; see the notes after them.", "structure": {"origin_choice": 2, "cell": {"a": 8.303, "c": 5.007}, "sites": [["Ca", "2c", 0.25, 0.25, 0.3361], ["V", "8g", 0.0367, 0.6589, 0.1306], ["O", "2a", 0.25, 0.75, 0], ["O", "8g", 0.0002, 0.3227, 0.5552], ["O", "8g", 0.0434, 0.1431, 0.0334]], "relaxed_in": "r²SCAN+U (U = 1 eV on V)", "starting_structure": "a measured one from the Crystallography Open Database", "slab": {"atoms": 168, "thickness_A": 11.4, "surface_cell": {"a": 11.74, "b": 15.43, "gamma": 90.0}}}, "values": {"surface_energy_J_per_m2": null, "ionisation_energy_eV": null, "electron_affinity_eV": null}, "ground_state": {"method": "r²SCAN+U", "program": "dft", "energy_above_hull_meV_per_atom": 6, "magnetic_order": "antiferromagnetic", "kind_of_order_is_decided_in_this_method": false}, "notes_on_the_results": {"notes": ["More than 3.5 Å below the face, neighbouring atoms move 0.5 Å against each other as the slab relaxes, so it may no longer be a piece of this crystal. So its figures are unreliable, and none is given as a value.", "In the slab, the orbitals that have a U started from the crystal's own filling. The free atoms were slightly shaken. Some or all of the outer V ions ended in another filling than the crystal's. The outer ions' other fillings weren't searched, and one may lie lower.", "The remaining notes are on the crystal's structure and ground state.", "Learned potentials relaxed some other structures of this formula and put them higher, and DFT didn't calculate them, so one may still be lower.", "The magnetic order is undecided, since the lowest states are too close to rank with confidence."], "on_the_method": {"known_error": "None applies, since it gives no value."}}, "run_times": {"this_property": ["The learned potential PET-OMat, first guess at the structure, which DFT may not use (56 atoms): 10 s on 4 vCPUs (Intel Xeon).", "The learned potential PET-OMat, screening and relaxations of candidate slabs, 6 runs: from 7 s (at most 96 atoms) to 16 min (at most 200 atoms, 8 faces) on 16 vCPUs, summing to 28 min.", "r²SCAN+U relaxation in a fixed cell, 4 runs (spin-polarised, 5 steps): from 6.8 min (56 atoms, 28 k-points) to 24 min (112 atoms, 4 k-points, cell with vacuum) on 16 vCPUs (AMD EPYC), summing to 55 min.", "r²SCAN+U relaxation in a fixed cell, 3 runs (168 atoms, spin-polarised, cell with vacuum): from 23 min (4 k-points, 4 steps) to 12 h (2 k-points, 13 steps) on 32 vCPUs, summing to 14 h.", "r²SCAN+U single point, 6 runs (spin-polarised): from 37 s (56 atoms, 3×3×3 k-mesh) to 15 min (112 atoms, 9 k-points, cell with vacuum) on 16 vCPUs (AMD EPYC), summing to 26 min.", "r²SCAN+U single point, 3 runs (168 atoms, spin-polarised, cell with vacuum): from 17 min (9 k-points) to 59 min (8 k-points) on 32 vCPUs, summing to 1.8 h.", "r²SCAN+U single point with band energies (168 atoms, 9 k-points, bands at 20 k-points, spin-polarised, cell with vacuum): 44 min on 32 vCPUs (AMD EPYC).", "r²SCAN+U single point with band energies (56 atoms, 18 k-points, bands at 1 k-point, spin-polarised): 36 s on 16 vCPUs (AMD EPYC).", "HSE06 single point with band energies (56 atoms, 8 k-points, bands at 2 k-points, spin-polarised): 8.1 min on 32 vCPUs (Intel Xeon).", "HSE06 single point (112 atoms, 4 k-points, spin-polarised, cell with vacuum): 4.8 h on 32 vCPUs (Intel Xeon).", "r²SCAN+U relaxation in a fixed cell, with its SCF unconverged (168 atoms, 2 k-points, spin-polarised, cell with vacuum): 21 min on 32 vCPUs (AMD EPYC).", "Together these used 724 vCPU-hours.", "These runs were for 3 cuts of its faces together."]}}